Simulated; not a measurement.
{"kind": "the pinning of a ferroelectric domain wall by a point defect", "material": "HfO₂", "phase": "the polar orthorhombic phase (Pca2₁), with its long axis a, its polar and spacer layers of oxygen stacked along b, and its polar axis c. Its non-polar parent is taken as the cubic fluorite", "condition": "on its own relaxed lattice", "wall": "180° wall on (010), with the tetragonal pattern kept and the polar layers in register", "domains": "B is A under the operation (−a,b,−c) about a cation's site of the cubic fluorite. The tetragonal pattern is the oxygen columns' alternating shift along a.", "route": "As the wall moves, each oxygen stays within its own tetrahedron of cations.", "defect": "N in place of O, with a charge of −1", "site": "at (0.25, 0.75, 0.25) of the non-polar parent's cell. The oxygen's site has 3 cation neighbours in A and 3 in B", "method": "Plane-wave PAW DFT at 0 K, with no applied field and no zero-point energy, in our DFT code, whose builds are named with the runs below. The main method is r²SCAN+rVV10, on whose forces the structures were relaxed. The periodic cell has 432 sites and two walls, and is 45 Å long. Its vectors are held at the clean cell's, midway through a step. The defect repeats every 10.5 Å along the wall, one to 106 Å², and every energy is for that area. A uniform background balances its charge, with no correction. Its images make a charged sheet, whose field can attract a wall that is more polarisable than a domain. One wall was put at 4 places, 5.0 Å apart. At each, the defect began on its own site, wherever the switching had carried that, and its diffusion wasn't searched. Deep in a domain the defect lies 12.6 Å or more from either wall. Each time DFT relaxed it, the learned potential PET-MAD then relaxed 11 shaken copies, and DFT tried the lowest other forms that it found, and those from the wall's other places, if any. PET-MAD also relaxed up to 12 starts each time with one nearby oxygen moved by about 1 Å. DFT tried up to three low forms from those, and any like forms from the other places, short of a hop, which lowered none of the structures. Switching carries the defect along, and a wall that leaves it behind wasn't calculated. A wall's stated distance leaves out any slide or lean of under a fifth of a step. At its lowest place, the host's moves and any empty site count from a clean cell whose wall lies only about there, which can shift them by 0.1 Å or more. A climbing elastic band joins each place to the next. It began on the clean wall's path, and on another too where PET-MAD found a lower one from other orders of the moving rows. The values in r²SCAN, PBEsol, LDA and HSE06 are single points on the main method's structures, stretched to each one's own lattice, which tend to agree better than separate relaxations would. At this wall the LDA can favour the form halfway through a step, where it usually has no point. So its barriers, which count from a band's ends, can lie far under its highest climbs, as they did by 21 to 69% in three alloys that are rich in Zr. Our DFT code's energies are on a shifted 2×2×1 k-mesh, at a cutoff of 540 eV (510 in HSE06). Its search for lower electronic states was on for each of those points, which were closed shells, without spin.", "numerical_checks": "For 55 cases in AlN, GaN and ZnO, a cell of 1.5 or 2 times the area, with longer columns, changed 54 bindings by 0.012 eV on average (7% of their mean size, and 0.15 eV at most, though some under 0.04 eV rose by half or more), and one by 0.22 eV, or 46% (GaN's N vacancy with a charge of +3, which took another form in the wider cell). But the barrier through the defect, less the clean wall's, fell in 46 of the 47 that have one, on average by about 100% of its mean size, and in nine enough to change its sign. For three defects in PbTiO₃, at 2.25 times the area, those two changes were 27% and 87%. For six at HfO₂'s Pbca wall, at twice the area, they were 7% and 104%, and for a charged vacancy the second changed sign. At another of HfO₂'s (010) walls three bindings fell by 8 to 38%, most for a charged vacancy that had held the wall partway through a step. So barriers, and such bindings, hold only for the cell that is named. Other walls of fluorites, and the niobates, hadn't been compared so. In 16 cases VASP's bindings on the same structures differed by 4% on average. Three times as many shaken copies changed none of 15 defects in AlN, HfO₂ and PbTiO₃ by over 1 meV, but shakes can miss a lower form altogether. Only fluorites can have had such starts, and the method says if they did. ", "series": ["The 180° wall on (010), with the tetragonal pattern kept and the polar layers in register, moving so that each oxygen stays within its own tetrahedron of cations, in HfO₂, on its own relaxed lattice, with a defect at (0.25, 0.75, 0.25) of the non-polar parent's cell, in a supercell of 432 sites, changing the defect", "The 180° wall on (010), with the tetragonal pattern kept and the polar layers in register, moving so that each oxygen stays within its own tetrahedron of cations, in HfO₂, with N in place of O, with a charge of −1, at (0.25, 0.75, 0.25) of the non-polar parent's cell, changing the cell's width", "The 180° wall on (010), with the tetragonal pattern kept and the polar layers in register, moving so that each oxygen stays within its own tetrahedron of cations, with N in place of O, with a charge of −1, at (0.25, 0.75, 0.25) of the non-polar parent's cell, in a supercell of 432 sites, changing the crystal"], "lab_check": "No measured wall energy, barrier or binding energy was found for HfO₂ or ZrO₂, so these values are unchecked. Of the first twelve 180° walls calculated in Hf₀.₅Zr₀.₅O₂, the main method's lowest is the one that is locally Pbca, which is the one that has been imaged (PMC8814215). That is a weak test, since earlier calculations agree. A preprint's line scans find more La at two of HfO₂'s walls than in the domains (arXiv:2603.15041), and our mark, set beforehand, was that La paired with a vacancy binds by over 0.05 eV at more than half of the walls. It does so at four of the six that were calculated, one of them by only 0.07 eV, and the other two give no binding, since the vacancy hops. That too is weak, as it tests only a sign, and our rule for telling a hop was settled after those runs.", "frame": "The wall lies in the xy plane, with the domain A above it and B below, and a step moves it upwards, so that B grows. From the non-polar parent, A's cations are shifted against its anions towards +x, and B's towards −x, and at a 90° wall both towards +z as well. A row is a line of atoms along x.", "meanings": "The binding energy is how far the lowest of the wall's places lies below the defect deep in the domain that it prefers. It's about zero or negative for a defect that repels the wall. It's counted from the named site, and another may be far lower even in a domain. The highest climb is the largest rise from any place to a later one as the wall passes, where steps beyond those calculated are taken to have the clean barrier.", "binding_energy_eV": {"r²SCAN+rVV10": 0.125, "r²SCAN": 0.129, "PBEsol": 0.139, "LDA": 0.148, "HSE06": 0.156}, "energy_deep_in_B_less_that_deep_in_A_eV": {"r²SCAN+rVV10": 0.002, "r²SCAN": 0.003, "PBEsol": 0.003, "LDA": 0.003, "HSE06": 0.003}, "clean_wall's_barrier_eV": {"r²SCAN+rVV10": 0.523, "r²SCAN": 0.56, "PBEsol": 0.463, "LDA": 0.377, "HSE06": 0.504}, "barrier_of_the_step_through_the_defect_upwards_and_downwards_eV": {"r²SCAN+rVV10": [0.247, 0.247], "r²SCAN": [0.289, 0.288], "PBEsol": [0.196, 0.196], "LDA": [0.102, 0.104], "HSE06": [0.232, 0.229]}, "highest_climb_to_pass_the_defect_upwards_and_downwards_eV": {"r²SCAN+rVV10": [0.65, 0.648], "r²SCAN": [0.691, 0.689], "PBEsol": [0.606, 0.603], "LDA": [0.528, 0.525], "HSE06": [0.664, 0.66]}, "agreement": "The methods agree on the sign of the defect's binding energy to the wall, and span 20% of the largest value. The methods agree on the sign of the barrier of the step through the defect, as the mean of its two directions, less the clean wall's, and span 3% of the largest value. The methods agree on the sign of the highest climb to pass the defect, in the harder direction, less the clean wall's barrier, and span 21% of the largest value.", "as_the_wall_passes": {"states": ["defect deep in A", "wall 7.6 Å below the defect", "top of band 1", "wall 2.5 Å below the defect", "top of band 2", "wall 2.5 Å above the defect", "top of band 3", "wall 7.5 Å above the defect", "defect deep in B"], "energies_eV": {"r²SCAN+rVV10": [0.0, -0.008, 0.494, -0.125, 0.122, -0.125, 0.494, -0.007, 0.002], "r²SCAN": [0.0, -0.009, 0.513, -0.129, 0.16, -0.128, 0.514, -0.007, 0.003], "PBEsol": [0.0, -0.007, 0.429, -0.139, 0.057, -0.139, 0.429, -0.007, 0.003], "LDA": [0.0, -0.007, 0.362, -0.146, -0.044, -0.148, 0.362, -0.008, 0.003], "HSE06": [0.0, -0.009, 0.44, -0.156, 0.075, -0.154, 0.441, -0.007, 0.003]}}, "in_r²SCAN+rVV10": {"clean_wall_energy_mJ_per_m2": 420, "single_domain": {"lattice_Å": {"a": 5.231, "b": 5.018, "c": 5.043}, "change_of_polarisation_as_the_wall_passes_by_Berry_phases_µC_per_cm2": 108.0}, "deep_in_A": {"N in place of O": {"distances_to_the_nearest_counter_ions_Å": [1.99, 2.05, 2.07, 3.21], "Bader_charge": -1.7}, "furthest_move_of_a_host_atom": "O, by 0.08 Å"}, "deep_in_B": {"N in place of O": {"distances_to_the_nearest_counter_ions_Å": [1.99, 2.05, 2.07, 3.22], "Bader_charge": -1.7}, "furthest_move_of_a_host_atom": "O, by 0.08 Å"}, "at_the_lowest_of_the_wall's_places": {"N in place of O": {"distances_to_the_nearest_counter_ions_Å": [2.03, 2.07, 2.12, 2.47], "Bader_charge": -1.76}, "furthest_move_of_a_host_atom": "O, by 0.23 Å"}}, "from_the_last_filled_level_to_the_first_empty_one_on_the_k-mesh_deep_in_A_deep_in_B_and_at_the_lowest_place_eV": {"about": "The charged sheet bends the bands across this cell, which can narrow these by 1 eV or more, and in a squat cell its images can widen them. So they're neither the crystal's gap nor a lone defect's level.", "r²SCAN+rVV10": [3.84, 3.85, 4.18], "HSE06": [4.73, 4.75, 5.13], "with_the_walls_and_no_defect": {"r²SCAN+rVV10": 4.9, "HSE06": 6.05}}, "structure_in_r²SCAN+rVV10": {"about": "The atoms within 3.9 Å of the defect at the lowest of the wall's places, in Å from it.", "atoms": ["N 0.000 0.000 0.000", "Hf 1.014 1.033 1.425", "Hf -1.526 0.784 -1.160", "Hf 0.969 -1.444 -1.213", "Hf -1.288 -1.651 1.312", "O 0.309 -2.525 0.360", "O -2.528 -0.816 -0.075", "O -0.262 -0.417 -2.631", "O -0.324 -0.490 2.774", "O 0.228 2.822 0.393", "O 2.734 -0.902 -0.194", "O -2.320 1.780 0.386", "O -0.290 2.168 -2.215", "O 2.737 1.685 0.408", "O -0.277 2.060 2.654", "O 2.254 -0.231 -2.591", "O 2.222 -0.195 2.664", "O -0.285 -3.042 -2.234", "Hf 3.502 0.828 -1.218", "O -2.788 -0.236 -2.577", "Hf 0.976 1.138 -3.573"]}, "run_times": ["r²SCAN+rVV10 relaxation of the unit cell in our DFT code, with starts or steps proposed by the learned potential PET-MAD, and its Berry phases (12 atoms): 73 s on 8 vCPUs (AMD EPYC).", "r²SCAN+rVV10 relaxations and elastic bands of a clean wall in our DFT code, with starts or steps proposed by the learned potential PET-MAD (108 atoms): 2,751 s on 8 vCPUs (AMD EPYC).", "r²SCAN+rVV10 single points in our DFT code, with a search for lower electronic states (108 atoms): 905 s on 8 vCPUs (AMD EPYC).", "r²SCAN+rVV10 relaxations and elastic bands of the clean wall in the defect's cell, in our DFT code, with starts or steps proposed by the learned potential PET-MAD (432 atoms): 25,130 s on 32 vCPUs (AMD EPYC).", "r²SCAN+rVV10 relaxations of the defect with the wall at one place, in our DFT code, with starts or steps proposed by the learned potential PET-MAD, 6 runs (432 atoms): 927 to 1,571 s each on 32 vCPUs (AMD EPYC, Intel Xeon).", "r²SCAN+rVV10 relaxations in our DFT code, where the defect's forms at the wall's places differed, from each other's (432 atoms): 6,121 s on 32 vCPUs (AMD EPYC).", "a search by the learned potential PET-MAD for forms of the defect with one anion moved far, and r²SCAN+rVV10 relaxations in our DFT code of any low ones, 6 runs: 177 to 372 s each on 32 vCPUs (AMD EPYC, Intel Xeon).", "r²SCAN+rVV10 elastic bands of one step of the wall, in our DFT code, with starts or steps proposed by the learned potential PET-MAD, 3 runs (432 atoms): 8,851 to 9,720 s each on 32 vCPUs (AMD EPYC).", "r²SCAN+rVV10 single points in our DFT code, with a search for lower electronic states, 2 runs (432 atoms): 6,843 to 12,364 s each on 32 vCPUs (AMD EPYC).", "r²SCAN relaxation of the unit cell in our DFT code, with starts or steps proposed by the learned potential PET-MAD, and its Berry phases (12 atoms): 61 s on 8 vCPUs (AMD EPYC).", "r²SCAN single points in our DFT code, with a search for lower electronic states, 2 runs (432 atoms): 6,002 to 10,856 s each on 32 vCPUs (AMD EPYC).", "PBEsol relaxation of the unit cell in our DFT code, with starts or steps proposed by the learned potential PET-MAD, and its Berry phases (12 atoms): 63 s on 8 vCPUs (AMD EPYC).", "PBEsol single points in our DFT code, with a search for lower electronic states, 2 runs (432 atoms): 1,455 to 3,304 s each on 32 vCPUs (AMD EPYC, Intel Xeon).", "LDA relaxation of the unit cell in our DFT code, with starts or steps proposed by the learned potential PET-MAD, and its Berry phases (12 atoms): 55 s on 8 vCPUs (AMD EPYC).", "LDA single points in our DFT code, with a search for lower electronic states, 2 runs (432 atoms): 1,499 to 3,012 s each on 32 vCPUs (AMD EPYC).", "HSE06 relaxation of the unit cell in our DFT code, with starts or steps proposed by the learned potential PET-MAD (12 atoms): 63 s on 8 vCPUs (AMD EPYC).", "HSE06 single points in our DFT code, with a search for lower electronic states, 2 runs (432 atoms): 734 to 1,355 s each on one H200."]}